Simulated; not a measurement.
{"formula": "K2NaMoO3F3", "space_group": "P4_2nm", "property": "refractive index and optical absorption", "method": {"name": "r²SCAN by independent particles, moved to HSE06's gap, without excitons, local fields, phonons or spin–orbit coupling", "program": "dft", "known_error": "In our tests on 54 crystals with direct gaps over 1.2 eV, it missed the refractive index measured below the gap by 3% on average, while Abbe numbers were about a quarter too high, and absorption near the edge was often only half the measured."}, "notes": ["The onsets share the error of HSE06's gap. In our tests on 35 oxides of early transition metals to which it gave over 4 eV, HSE06's gap was always wider than the measured one, mostly an edge of absorption, by 1.0 eV on average.", "The remaining notes are on the crystal's structure and ground state.", "In a wide-gap oxide of Ti, V, Nb, Ta, Mo or W, the gap in r²SCAN is typically 0 to 15% below the measured edge of absorption, by our tests."], "structure": {"cell": {"a": 5.881, "c": 8.521}, "sites": [["K", "4b", 0, 0.5, 0], ["Na", "2a", 0, 0, 0.2428], ["Mo", "2a", 0, 0, 0.7606], ["O", "2a", 0, 0, 0.9651], ["O", "4c", 0.2128, 0.2128, 0.7191], ["F", "2a", 0, 0, 0.5024], ["F", "4c", 0.2625, 0.2625, 0.2406]], "relaxed_in": "r²SCAN", "starting_structure": "a calculated one from the Materials Project"}, "values": {"refractive_index_at_long_wavelengths": 1.72, "electronic_permittivity": 2.96, "refractive_index_at_589_nm": 1.75, "refractive_index_at_589_nm_by_polarisation": {"across c": 1.76, "along c": 1.73}, "birefringence_at_long_wavelengths": 0.024, "birefringence_at_589_nm": 0.03, "abbe_number": 29, "onset_of_direct_absorption_at_1_per_μm_eV": 4.65, "onset_above_band_gap_eV": 0.0, "onset_of_direct_absorption_at_10_per_μm_eV": 4.65, "direct_absorption_at_589_nm_per_μm": 0, "efficiency_of_an_ideal_solar_cell_0.5_μm_thick_by_direct_absorption_percent": 0.0}, "ground_state": {"method": "r²SCAN", "program": "dft", "energy_above_hull_meV_per_atom": 57, "magnetic_order": "none"}, "notes_on_the_results": {"notes": ["Every transition is moved up by 1.31 eV, which makes the least direct gap 4.65 eV, as in HSE06. That is also its band gap.", "The transition across r²SCAN's least direct gap, at M, is weak: its Kane energy 2|p|²/m is 0.07 eV, as a mean over polarisations (0.00 across c and 0.21 along c). Several states lie at each end, and the Kane energy is summed over those at one end. The first transition at that point whose mean Kane energy is 1 eV or more lies 1.47 eV higher. But absorption is strong just above that gap, so the transition across the least direct gap doesn't describe the edge.", "Up to 12 eV, the mean ε₂, smoothed by 0.1 eV, has 7 peaks, of which the lowest in energy and the most prominent are 0.46 at 5.1 eV, 5.1 at 5.8 eV, 9.7 at 6.7 eV and 4.9 at 11.6 eV."]}, "run_times": {"this_property": ["HSE06 single point with band energies (20 atoms, 32 k-points, bands at 1 k-point): 12 s on 16 vCPUs (AMD EPYC).", "r²SCAN single point with independent-particle optics (20 atoms, 64 k-points, 153 bands, k·p interpolation between the k-points): 36 s on 4 vCPUs (AMD EPYC).", "r²SCAN single point with independent-particle optics (20 atoms, 64 k-points, 1 k-point for the optics, 43 empty bands): 21 s on 4 vCPUs (AMD EPYC).", "Together these used 7.0 vCPU-minutes."]}}